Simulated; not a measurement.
{"formula": "ScNiSi3", "space_group": "Cmmm", "property": "orbital make-up of the electronic states", "method": {"name": "r²SCAN, with Löwdin's projections of the states", "program": "our DFT code", "known_error": "In our tests on 61 crystals, our DFT code and VASP agreed within 0.05 eV on a centre and 1 point on a share nine times in ten, but another choice of orbitals often changes a share by 10 to 60% of itself, and typically moves a centre by 0.1 eV, or by 0.3 for an early metal's d and 0.7 for a metal's p."}, "notes": ["Our DFT code projects the states on free atoms' orbitals, made orthogonal by Löwdin's method, and our own script averages over energy, so counts and shares are approximate.", "A shell's centre is the mean energy of the middle 80% of its filled states, over all its element's atoms, and its marks are the means around their 10% and 90% points. Its count includes its share of the bonds, so a formally empty shell has one too.", "Energies are from the Fermi level, and states are counted down to −12 eV, or −17 for Sc 3d and Si 3p. A shell may have gaps between its marks, so its centre is a mean and needn't be a level. Weight in a distant band can pull a mark far out, and the centre too.", "Densities of states are of both spins, and are converged to about 5%, except beside narrow peaks and in dips. Those at the Fermi level are averaged over about 0.1 eV, so beside a steep edge they take in its tail.", "The rest of the states lies in shells that aren't named, such as most elements' outer s, or in no orbital, as between the atoms. Most metals' empty p shells aren't projected on, so their neighbours' counts and shares take in part of that weight.", "The d shell of Sc is wide enough to take in part of the neighbours' states, so its weight in the filled states and at the Fermi level can be too high."], "structure": {"cell": {"a": 3.84, "b": 20.582, "c": 3.816}, "sites": [["Sc", "4i", 0, 0.1697, 0], ["Ni", "4j", 0, 0.3877, 0.5], ["Si", "4i", 0, 0.443, 0], ["Si", "4j", 0, 0.0573, 0.5], ["Si", "4j", 0, 0.2817, 0.5]], "relaxed_in": "r²SCAN", "starting_structure": "a calculated one from the Materials Project"}, "values": {"filled_shells": {"Sc 3d": {"electrons_per_atom": 2.0, "centre_eV": -2.36, "lower_mark_eV": -7.0, "upper_mark_eV": -0.4}, "Ni 3d": {"electrons_per_atom": 8.9, "centre_eV": -3.19, "lower_mark_eV": -4.8, "upper_mark_eV": -1.6}, "Si 3p": {"electrons_per_atom": 2.9, "centre_eV": -4.21, "lower_mark_eV": -8.8, "upper_mark_eV": -1.2}}, "states_at_the_fermi_level_per_eV_per_atom": 0.24, "mean_states_per_eV_per_atom_in_ranges_from_the_fermi_level": {"−1.5 to 0 eV": 0.41, "−0.3 to 0 eV": 0.25, "0 to 0.3 eV": 0.21, "0 to 1.5 eV": 0.24}, "shares_at_the_fermi_level_percent": {"Sc 3d": 42, "Si 3p": 31, "Ni 3d": 16, "the rest": 11}, "states_at_the_fermi_level_per_eV_per_atom_of_its_element": {"Sc 3d": 0.51, "Ni 3d": 0.19, "Si 3p": 0.13}}, "ground_state": {"method": "r²SCAN", "program": "our DFT code", "energy_above_hull_meV_per_atom": 0, "magnetic_order": "none"}, "notes_on_the_results": {"notes": ["Within 1.5 eV of the Fermi level the density of states, per eV and atom and averaged over about 0.1 eV, is highest (0.64) at −1.45 eV. Within 1.5 eV of the Fermi level it is lowest (0.15) at +0.65 eV."]}, "run_times": {"this_property": ["Our DFT code, r²SCAN single point with density of states (10 atoms, 900 k-points, 17×17×17 k-mesh for the density of states): 36 s on 16 vCPUs (Intel Xeon)."]}}